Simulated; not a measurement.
{"formula": "MnF5", "space_group": "P2_1", "property": "surface energy and band edges", "of": {"face": "(0 1 0)", "terminations": ["F, with F at 0.28 Å and 2 F at 0.42 Å beneath it as cut", "F, with F at 1.02 Å and F at 1.51 Å beneath it as cut"]}, "method": {"name": "r²SCAN+rVV10 on a slab", "program": "dft"}, "notes": ["The cut breaks no bond between nearest neighbours.", "The slab's two sides differ, so its energy and stress are their means, and any pair of numbers is in the order of the terminations.", "The slab is bare and stoichiometric. A learned potential (PET-OMat) chose its cut.", "The remaining notes are on the crystal's structure and ground state.", "Without a U, the gap in r²SCAN+rVV10 of a compound with moments on an open d shell can be several times too narrow.", "r²SCAN+rVV10 can choose the wrong magnetic order, or give one to a crystal that really has none."], "caution": "Some of these results are doubtful; see the notes after them.", "structure": {"cell": {"a": 5.146, "b": 8.592, "c": 6.709, "beta": 95.31}, "sites": [["Mn", "2a", 0.1656, 0, 0.0557], ["Mn", "2a", 0.2882, 0.4082, 0.587], ["F", "2a", 0.1539, 0.1341, 0.2422], ["F", "2a", 0.1999, 0.8302, 0.929], ["F", "2a", 0.0426, 0.5868, 0.1181], ["F", "2a", 0.1259, 0.4021, 0.8377], ["F", "2a", 0.4399, 0.4098, 0.3739], ["F", "2a", 0.4342, 0.0831, 0.969], ["F", "2a", 0.3811, 0.8869, 0.2598], ["F", "2a", 0.0118, 0.9205, 0.5416], ["F", "2a", 0.2829, 0.2112, 0.6161], ["F", "2a", 0.3226, 0.6019, 0.639]], "relaxed_in": "r²SCAN+rVV10", "starting_structure": "a guess, made by putting other elements into another crystal's structure, and relaxing or resizing it with learned potentials", "slab": {"atoms": 72, "thickness_A": 25.8, "surface_cell": {"a": 5.15, "b": 6.71, "gamma": 95.3}}}, "values": {"mean_surface_energy_J_per_m2": null, "ionisation_energy_eV": null, "electron_affinity_eV": null}, "ground_state": {"method": "r²SCAN+rVV10", "program": "dft", "energy_above_hull_meV_per_atom": 11, "magnetic_order": "ferromagnetic"}, "notes_on_the_results": {"notes": ["As cut, the slab has an electric field inside, from a polar cut or from charge that passes between its sides, and it wasn't relaxed. Another termination of this face needn't have one. Such a field tilts a slab's levels, and makes its energy depend on its thickness. So its figures are unreliable, and none is given as a value.", "In r²SCAN+U+rVV10 (U = 1.7 eV on Mn) the crystal has a gap of 0.46 eV. Here it's relaxed and cut without the U, which our slabs keep only for closed shells, or for magnets with a clear gap. The slab's d or f electrons may still have settled in other orbitals than the crystal's, which isn't checked directly.", "The remaining notes are on the crystal's structure and ground state.", "The crystal's relaxation moved far from the starting structure."], "on_the_method": {"known_error": "None applies, since it gives no value."}}, "run_times": {"this_property": ["The learned potential PET-OMat, first guess at the structure, which DFT may not use (24 atoms): 15 s on 4 vCPUs (Intel Xeon).", "The learned potential PET-OMat, screening and relaxations of candidate slabs, 5 runs: from 3.2 min (at most 96 atoms, 1 face) to 12 min (at most 96 atoms, 12 faces) on 16 vCPUs (AMD EPYC), summing to 32 min.", "r²SCAN+rVV10 single point, 21 runs (spin-polarised): from 27 s (24 atoms, 120 k-points) to 14 min (120 atoms, 12 k-points, cell with vacuum) on 16 vCPUs, summing to 59 min.", "r²SCAN+rVV10 single point (120 atoms, 44 k-points, spin-polarised, cell with vacuum): 26 min on 32 vCPUs (Intel Xeon).", "r²SCAN+rVV10 relaxation in a fixed cell, 8 runs (spin-polarised, cell with vacuum): from 65 s (48 atoms, 15 k-points, 6 steps) to 17 min (120 atoms, 10 k-points, 7 steps) on 16 vCPUs, summing to 55 min.", "r²SCAN+rVV10 single point with band energies, 6 runs (spin-polarised): from 16 s (24 atoms, 72 k-points, bands at 1 k-point) to 12 min (120 atoms, 12 k-points, bands at 22 k-points, cell with vacuum) on 16 vCPUs, summing to 32 min.", "HSE06 single point, 5 runs (spin-polarised): from 46 s (24 atoms, 24 k-points) to 22 min (72 atoms, 8 k-points, cell with vacuum) on 16 vCPUs, summing to 68 min.", "Together these used 79 vCPU-hours.", "These runs were for 5 cuts of its faces together."]}}